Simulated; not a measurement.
{"formula": "YZnAsO", "space_group": "P4/nmm", "property": "point defect", "of": {"defect": "Zn vacancy"}, "method": {"name": "DD-RSH-CAM supercell at one k-point, with the atoms held where r²SCAN left them after a search in PBEsol, and corrected for its size", "program": "VASP 6.6.1, with our DFT code for the band gap and the permittivities, and pydefect 0.10.1 for the correction", "known_error": "This sort of defect wasn't checked systematically, but donors' levels deeper than 0.1 eV were 0.4 eV from measured ones on average, and anion vacancies' 0.2 eV."}, "notes": ["Charges from +2 to −2 were calculated, in a supercell of 64 atoms whose images lie 11.1 Å apart. There, at one mean-value k-point, away from Γ, VASP relaxed 20 defect structures with PBEsol, and then, with r²SCAN, the best at each charge that the defect held. A relaxation stops, often at its first step in the second functional, once it is predicted to gain under 4 meV more in the first or 8 meV in the second, and that gain is counted. One that runs out of steps may have up to 50 meV left. The size correction (after Kumagai and Oba) uses a static permittivity of 18 to 29 by axis.", "At a charge of 0 or above, the vacancy's holes can bond the anions around it in many ways. So further starting structures brought those anions together, or moved one towards the empty site. The most promising new structures, if any, were also relaxed in r²SCAN, and count where it finds them clearly lower. A still lower one isn't ruled out.", "In our tests on nine oxides of Zn, Cd or main-group metals, DD-RSH-CAM's gap was always wider than the measured one, by 0.7 eV on average. So this gap may be too wide, and levels may lie nearer one edge or both than is given.", "The remaining notes are on the crystal's structure and ground state.", "The gap in r²SCAN is typically 20 to 30% too narrow, by our tests."], "structure": {"origin_choice": 2, "cell": {"a": 3.938, "c": 8.88}, "sites": [["Y", "2c", 0.25, 0.25, 0.3783], ["Zn", "2a", 0.75, 0.25, 0], ["As", "2c", 0.25, 0.25, 0.8197], ["O", "2b", 0.75, 0.25, 0.5]], "relaxed_in": "r²SCAN", "starting_structure": "a calculated one from the Materials Project"}, "values": {"host_band_gap_eV": 1.86, "stable_charges": [0, -2], "transition_levels": [{"charges": "0/-2", "above_valence_band_eV": 0.22, "below_conduction_band_eV": 1.64}]}, "ground_state": {"method": "r²SCAN", "program": "our DFT code", "energy_above_hull_meV_per_atom": 0, "magnetic_order": "none"}, "notes_on_the_results": {"notes": ["VASP then ran DD-RSH-CAM on three of the defect's structures and on the perfect cell, with the atoms held. Those are the states that were stable in r²SCAN or might become so, and the hybrid hasn't tested any other charge. The valence-band top is the perfect cell's highest level, moved by r²SCAN's step from its k-point to the true top, and the gap of 1.9 eV is DD-RSH-CAM's by our DFT code. DD-RSH-CAM's share of exact exchange falls from 100% at short range to 11% at long range, which is the inverse of the crystal's electronic permittivity, and is half way between at 0.4 Å.", "As the Fermi level rises through the gap, the defect's charge goes from 0 to −2. (0/−2) lies 0.22 eV above the valence-band top and 1.64 eV below the conduction-band bottom. It takes more than one electron at once (negative U), and there the charge −1 lies 0.18 eV higher by a hydrogen-like estimate. No positive state was found to be stable in the gap (though the crossing (+2/0) lies only 0.09 eV inside the valence band).", "Counting from the valence-band top, the study from r²SCAN's energies, in HSE06's gap of 1.8 eV, has (0/−2) at 0.03 eV. That puts (0/−2) 1.76 eV below HSE06's conduction-band bottom.", "At a charge of −2, its 4 nearest As (at first 2.54 Å away) move about 0.05 Å outwards, and its 4 nearest Zn (at first 2.78 Å away) move about 0.2 Å inwards. At a charge of 0, its 4 nearest As (at first 2.54 Å away) move by up to 0.2 Å outwards and 0.9 Å inwards, and its 4 nearest Zn (at first 2.78 Å away) move by up to 0.5 Å outwards and 0.3 Å inwards, and two As have formed a bond of 2.60 Å."]}, "run_times": {"this_property": ["Our DFT code, r²SCAN DFPT permittivity and Born charges with their ground state (8 atoms, 100 k-points, 500-point k-mesh for the density and further k-points of its own for the field's response): 3.7 min on 4 vCPUs (AMD EPYC).", "Our DFT code, RPA@r²SCAN dielectric matrix at one q-point with its ground state (8 atoms, 4 k-points, 1,236 empty bands, 150 eV screening cutoff): 19 s on 16 vCPUs (AMD EPYC).", "Our DFT code, DD-RSH-CAM single point (8 atoms, 64 k-points): 23 s on 16 vCPUs (AMD EPYC).", "Our DFT code, DD-RSH-CAM's screened stand-in single point with band energies (8 atoms, 64 k-points, bands at 1 k-point): 29 s on 16 vCPUs (AMD EPYC).", "Our DFT code, r²SCAN single point (8 atoms, 64 k-points): 6 s on 4 vCPUs (AMD EPYC).", "Our DFT code, HSE06 single point with band energies (8 atoms, 64 k-points, bands at 1 k-point): 26 s on 16 vCPUs (AMD EPYC).", "Our DFT code, r²SCAN single point with band energies (8 atoms, 128 k-points, bands at 4 k-points): 5 s on 4 vCPUs (AMD EPYC).", "Our DFT code, r²SCAN DFPT Γ-point phonons, permittivity and Born charges with their ground state (8 atoms, 100 k-points, 500-point k-mesh for the density and further k-points of its own for the field's response): 59 s on 16 vCPUs (AMD EPYC).", "pydefect, finite-size charge corrections, 18 runs: 2 to 4 s each on 4 vCPUs, summing to 45 s.", "Its runs, timed or not, include those on the perfect crystal, and the semilocal search for the defect's structures."]}}